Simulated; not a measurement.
{"formula": "Li2CeMoF8", "space_group": "P-1", "property": "refractive index and optical absorption", "method": {"name": "r²SCAN+U by independent particles, moved to HSE06's gap, without excitons, local fields, phonons or spin–orbit coupling", "program": "dft", "known_error": "We have no test on magnets, and in our tests on 54 other crystals with direct gaps over 1.2 eV, it missed the refractive index measured below the gap by 3% on average."}, "notes": ["Spin–orbit coupling, which is left out, splits a partly filled f shell, and may change the gap and this spectrum markedly.", "The onsets share the error of HSE06's gap. In our one test on a magnet of a 4d or 5d metal HSE06's gap was about 2 eV wider than the measured one, and in 44 magnetic insulators of 3d metals it missed by 0.7 eV on average.", "The remaining notes are on the crystal's structure and ground state.", "The gap in r²SCAN+U may be too narrow, but a U on Mo or W can also open a gap in a crystal that is really a metal.", "r²SCAN+U can choose the wrong magnetic order, or give one to a crystal that really has none."], "caution": "Some of these results are doubtful; see the notes after them.", "structure": {"cell": {"a": 4.154, "b": 5.002, "c": 7.409, "alpha": 83.96, "beta": 90.74, "gamma": 85.55}, "sites": [["Li", "2i", 0.4658, 0.461, 0.6944], ["Ce", "1a", 0, 0, 0], ["Mo", "1b", 0, 0, 0.5], ["F", "2i", 0.1538, 0.761, 0.7414], ["F", "2i", 0.1305, 0.7628, 0.2947], ["F", "2i", 0.355, 0.2669, 0.4877], ["F", "2i", 0.4296, 0.2567, 0.9398]], "relaxed_in": "r²SCAN+U (U = 1 eV on Ce and 2.7 eV on Mo)", "starting_structure": "a calculated one from the Alexandria database"}, "values": {"refractive_index_at_long_wavelengths": 1.51, "electronic_permittivity": 2.27, "refractive_index_at_589_nm": 1.52, "refractive_index_at_589_nm_by_polarisation": {"at 37° from b": 1.49, "at 41° from c": 1.52, "at 49° from c": 1.54}, "birefringence_at_long_wavelengths": 0.043, "birefringence_at_589_nm": 0.045, "abbe_number": 88, "onset_of_direct_absorption_at_1_per_μm_eV": 5.85, "onset_above_band_gap_eV": 1.4, "onset_of_direct_absorption_at_10_per_μm_eV": 9.71, "direct_absorption_at_589_nm_per_μm": 0, "efficiency_of_an_ideal_solar_cell_0.5_μm_thick_by_direct_absorption_percent": 0.0}, "ground_state": {"method": "r²SCAN+U", "program": "dft", "energy_above_hull_meV_per_atom": 75, "magnetic_order": "antiferromagnetic"}, "notes_on_the_results": {"notes": ["Every transition is moved up by 2.38 eV, which makes the least direct gap 4.49 eV, as in HSE06. The band gap in HSE06 is 4.46 eV, and without phonons nothing is absorbed between the two.", "The transition across r²SCAN+U's least direct gap is forbidden or nearly so: its Kane energy 2|p|²/m is under 0.01 eV. No transition at that point up to 3.0 eV higher has a mean Kane energy of 1 eV.", "Direct absorption that is under 1 per μm, but can still matter in a thick piece, begins at the least direct gap of 4.49 eV.", "Some polarisation reaches 1 per μm at 5.74 eV, and each has done so by 7.48 eV. But they don't all reach it at once until 8.71 eV.", "Up to 11 eV, the mean ε₂, smoothed by 0.1 eV, has a peak of 0.22 at 6.8 eV.", "The shift exceeds the gap that it corrects, so the strength of the absorption near the edge is uncertain. Where that absorption is strong, the index is uncertain too, even at long wavelengths. In a magnet one shift for all transitions is crude, and those within an ion's own shell, which colour many such crystals, are missing. r²SCAN+U misplaces the f levels of Ce, so the transitions from or to them are unreliable.", "The remaining notes are on the crystal's structure and ground state.", "The crystal's relaxation moved far from the starting structure."]}, "run_times": {"this_property": ["HSE06 single point with band energies (24 atoms, 24 k-points, bands at 5 k-points, spin-polarised): 5.8 min on 16 vCPUs (Intel Xeon).", "r²SCAN+U single point with independent-particle optics, 2 runs (24 atoms, 144 k-points, spin-polarised): 3.5 min (1 k-point for the optics, 68 empty bands) and 51 min (102 empty bands, k·p interpolation between the k-points) on 16 vCPUs (Intel Xeon).", "Together these used 16 vCPU-hours."]}}